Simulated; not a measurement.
{"formula": "Cs3PrPm2S6", "space_group": "C2/m", "property": "effective masses", "method": {"name": "r²SCAN+rVV10 without spin–orbit coupling or phonons, as the bare bands' conductivity masses, averaged over each edge's carriers at 300 K", "program": "Our DFT code and BoltzTraP2 26.3.1", "known_error": "We have no test with 4f electrons in the core, and in our tests against HSE06 with spin–orbit coupling, r²SCAN's mean masses were 8% off for the electrons of 12 semiconductors and 13% off for the holes of nine, which were mostly too light."}, "notes": ["A carrier's mass is the harmonic mean over directions.", "The distance to the next band is the least at one k-point, among the states within 0.1 eV of the edge.", "Real 4f levels, which are left out, can lie within the gap, and then take the place of a band edge.", "Spin–orbit coupling splits a degenerate valence top, and can make the holes' density-of-states mass lighter.", "Coordinates of k are in the reciprocal axes of the conventional cell.", "The remaining notes are on the crystal's structure and ground state.", "Pr and Pm are calculated as trivalent, with their 4f electrons held in the core, so those moments and levels are left out. Their PAW files are pslibrary's, regenerated with an added f projector that was set by agreement with VASP.", "The gap in r²SCAN+rVV10 is usually too narrow, but the 4f levels that are left out, above all Pr's and Tb's, can really lie inside a wide gap, and make the real one narrower still."], "caution": "Some of these results are doubtful; see the notes after them.", "structure": {"cell": {"a": 7.27, "b": 12.591, "c": 8.414, "beta": 106.75}, "sites": [["Cs", "2a", 0, 0, 0], ["Cs", "4g", 0, 0.334, 0], ["Pr", "2d", 0, 0.5, 0.5], ["Pm", "4h", 0, 0.1667, 0.5], ["S", "4i", 0.2256, 0, 0.6882], ["S", "8j", 0.2314, 0.3314, 0.6884]], "relaxed_in": "r²SCAN+rVV10", "starting_structure": "a calculated one from the Alexandria database"}, "values": {"electron_mass_mₑ": 0.5, "electron_masses_by_direction_mₑ": {"along a": 0.46, "along b": 0.47, "normal to the ab plane": 0.6}, "electron_density_of_states_mass_mₑ": 1.2, "effective_density_of_conduction_states_at_300_K_per_cm3": 3.4e+19, "conduction_bottom_at": "zone-boundary point k = (0.5, 0.5, −0.5)", "distance_to_the_next_conduction_band_eV": 0.52, "hole_mass_mₑ": 1.1, "hole_masses_by_direction_mₑ": {"along b": 0.77, "along a": 0.79, "normal to the ab plane": 4.1}, "hole_density_of_states_mass_mₑ": 2.0, "effective_density_of_valence_states_at_300_K_per_cm3": 6.9e+19, "valence_top_at": "Γ", "distance_to_the_next_valence_band_eV": 0.0}, "ground_state": {"method": "r²SCAN+rVV10", "program": "our DFT code", "energy_above_hull_meV_per_atom": 3, "magnetic_order_without_4f_moments": "none"}, "notes_on_the_results": {"notes": ["Two bands meet at the valence top, to within 5 meV.", "HSE06 puts the conduction bottom at zone-boundary point k = (0, 1, 0), so the electrons' masses may differ from these."]}, "run_times": {"this_property": ["Our DFT code, r²SCAN+rVV10 single point with band energies, 6 runs (12 atoms, 24 k-points): from 12 s (bands at 55 k-points) to 38 s (bands at 320 k-points) on 16 vCPUs (Intel Xeon), summing to 2.2 min.", "BoltzTraP2, band interpolation and Boltzmann transport (12 atoms, 9 bands, 652 irreducible k-points): 41 s on 4 vCPUs (AMD EPYC).", "Together these used 39 vCPU-minutes."]}}